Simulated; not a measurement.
{"property": "cleavage", "host": "Y", "host_structure": "hcp", "plane": "(0 1 -1 2)", "series": ["The cleavage of hcp Y", "The cleavage of hcp crystals on (0 1 -1 2)"], "definition": "The work of separation is the energy to part the crystal at a cut, per unit area, and so is the sum of the two new faces' energies. The rigid one moves the two sides apart with no atom relaxed, and the traction is its slope with the opening. The cut is the one with the lowest relaxed work that was found in the plane's own cell, and the lowest work also counts any wider cell that was searched. Griffith's toughness is the stress intensity at which a sharp mode-I crack on this plane releases the lowest work, by anisotropic elasticity in plane strain. It is given as a range over the directions of the crack's front. It leaves out lattice trapping and plastic flow, so a ductile metal's real toughness is far higher. The z axis is the plane's normal, so a slab's upper face is (0 1 -1 2).", "method": "r²SCAN in VASP 6.6.1 (a patched build), on 16 atoms that are 17.0 Å thick, in a cell of 3.69 × 8.55 Å, with about 12.5 Å of vacuum once they're apart. The learned potential PET-MAD ranked 4 cuts of the plane's own cell, and searched the lowest for other forms, in 98 relaxations from shakes and bursts of heat. It searched 3 doubled cells and the 2×2 one likewise, for reconstructions and stepped cuts, in 511 more. r²SCAN then relaxed the starts that are listed, and every value and structure here is DFT's. No atom was added or removed, and a reconstruction of a longer period would be missed. Proposed forms in which a layer peels off, or a whole dense plane of a clean face slides onto other sites, were left out, since in a metastable crystal they begin another phase. The slab's middle, with 4 of its atoms, was held as in the crystal. The rest was relaxed on 32 k-points, and the energy is on 100 k-points, with Methfessel–Paxton smearing of 0.16 eV and, where its faces differ, a dipole correction. A relaxation had that only if the slab has a gap and its two vacuum levels differ by over 1 eV. The closed cell has the same points in the plane, and its cut was opened by lengthening its third vector, with fewer points along that as it opens, which can move the curve's tail by up to 3% of the work. All values are from plane waves to 600 eV and the PAW dataset Y_sv. Stresses were corrected for the basis's Pulay stress. The clean cells were run without spin. PBEsol, RPBE and r²SCAN+rVV10 repeated the key energies, and the traction at r²SCAN's peak, as single points on its structures, strained to their own lattices, but for r²SCAN+rVV10, which is on r²SCAN's. The other functionals had the starting moments of r²SCAN's magnetic states, and tried no others. Bader's charges aren't given, since this crystal's density seems to have maxima between its atoms, each of which critic2 gives to one neighbour by chance. Neighbours are listed out to 4.34 Å, or to 1.22 times the nearest one's distance if that is more, and gaps are those on the k-mesh. There is no spin–orbit coupling, zero-point motion or temperature.", "known_errors": "The main method missed its check against published measurements, most of them taken from abstracts or at second hand: Griffith's toughness was off by 64% (1.3 MPa√m) at the median of 12 measured planes of metallic crystals, and too low in 9, as plastic flow adds to the real one, and the order was right in 60% of the pairs whose measurements differ by over 30%. The plane of lowest toughness was one that is seen to cleave most readily in 36 of 47 crystals. In a sample of planes, a finer k-mesh or a thicker slab moved the work by under 1%, but by 3% where a face reconstructs deeply. Single points in a second code, our DFT code, on the same structures gave most works within 2%, and all within about 4%. With dispersion a slab still attracts its images: twice the vacuum raised such functionals' works by up to 0.013 J/m², which is 3% of a layered crystal's. A harder search of the wider cells was then added wherever a wider form competes, except in metallic elements, but such a plane may have a still lower one. The traction is that of the cut of the lowest rigid work, and on the learned potential another cut's peak is over 10% lower in 4% of planes.", "doubts": ["r²SCAN gives the unstrained Y moments of up to 0.39 μB, which lower it by 30 meV an atom. It isn't a ferromagnet, so that was taken as the functional's error, and its own atoms were given no moments."], "rigid_work_of_separation_J_per_m2": {"r2SCAN": 2.28, "PBEsol": 2.35, "RPBE": 1.971, "r2SCAN+rVV10": 2.51}, "relaxed_work_of_separation_J_per_m2": {"r2SCAN": 2.16, "PBEsol": 2.26, "RPBE": 1.886, "r2SCAN+rVV10": 2.39}, "agreement_on_the_lowest_work": "The methods span 0.504 J/m², or 23% of their mean size.", "peak_traction_GPa": {"r2SCAN": 8.89, "PBEsol": 9.36, "RPBE": 7.91, "r2SCAN+rVV10": 9.32}, "agreement_on_the_traction": "The methods span 1.45 GPa, or 16% of their mean size.", "opening_at_the_peak_r2SCAN_ang": 1.0, "Griffith_toughness_r2SCAN_MPa_sqrt_m": [0.372, 0.381], "stiffness_along_the_normal_r2SCAN_GPa": 71, "cut": {"bonds_broken_in_the_cell": "6 Y–Y of 3.55 Å, 4 Y–Y of 3.69 Å", "outermost_atoms": "1 Y on both faces", "gap_between_its_atomic_planes_ang": 1.42, "bonds_broken_per_nm2": 31.7, "rigid_work_per_broken_bond_r2SCAN_eV": 0.45}, "perfect_crystal_r2SCAN": {"space_group": "P6_3/mmc (194)", "conventional_cell_to_which_the_indices_refer": {"a_ang": 3.686, "c_ang": 5.694, "gamma": 120.0}, "atoms": [{"element": "Y", "neighbours_ang": "6 Y at 3.555, 6 Y at 3.686"}]}, "rigid_opening_r2SCAN": {"columns": ["opening_ang", "energy_J_per_m2", "traction_GPa"], "rows": ["0 | 0.0 | 0.0", "0.15 | 0.025 | 3.2", "0.3 | 0.093 | 5.57", "0.45 | 0.189 | 7.17", "0.6 | 0.305 | 8.13", "0.8 | 0.475 | 8.73", "1.0 | 0.651 | 8.89", "1.05 | 0.696 | 8.89", "1.4 | 1.001 | 8.4", "1.9 | 1.385 | 6.84", "2.6 | 1.779 | 4.45", "3.6 | 2.089 | 1.97", "apart | 2.276 | –"]}, "starts_on_the_coarser_mesh_r2SCAN": [{"start": "the rigid cut", "work_J_per_m2": 2.16, "ended": "as the one given"}, {"start": "the rigid cut", "cut": {"bonds_broken_in_the_cell": "6 Y–Y of 3.55 Å, 4 Y–Y of 3.69 Å", "outermost_atoms": "1 Y on both faces", "gap_between_its_atomic_planes_ang": 0.71}, "work_J_per_m2": 2.33}, {"start": "the rigid cut", "cut": {"bonds_broken_in_the_cell": "8 Y–Y of 3.55 Å, 4 Y–Y of 3.69 Å", "outermost_atoms": "1 Y on both faces", "shape": "the sides interlock by 0.71 Å"}, "work_J_per_m2": 2.57}, {"start": "a shake of the best", "work_J_per_m2": 2.16}, {"start": "the potential's lowest", "cells": 2, "work_J_per_m2": 2.16}], "relaxed_slab_r2SCAN": {"work_function_eV": 2.83, "outermost_atoms_of_either_face": [{"element": "Y", "depth_ang": 0.0, "moved_outwards_ang": -0.18, "moved_sideways_ang": 0.29, "neighbours_ang": "2 Y at 3.437, 2 Y at 3.518, 2 Y at 3.686, 1 Y at 3.820"}, {"element": "Y", "depth_ang": 0.55, "moved_outwards_ang": -0.02, "moved_sideways_ang": 0.01, "neighbours_ang": "1 Y at 3.492, 2 Y at 3.590, 2 Y at 3.625, 2 Y at 3.686, 1 Y at 3.820"}, {"element": "Y", "depth_ang": 2.12, "moved_outwards_ang": -0.17, "moved_sideways_ang": 0.03, "neighbours_ang": "2 Y at 3.476, 2 Y at 3.518, 1 Y at 3.533, 4 Y at 3.585, 2 Y at 3.686"}], "structure": {"cell_ang": [[3.686, 0.0, 0.0], [0.0, 8.554, 0.0], [0.0, 0.0, 28.1]], "atoms_ang": ["Y -3.686 4.145 6.428", "Y 0.000 -0.628 6.976", "Y -1.843 2.024 8.544", "Y 1.843 -3.024 8.977", "Y 0.000 -0.375 10.459", "Y 3.686 -5.368 11.253", "Y 1.843 -2.715 12.624", "Y 5.529 -7.786 13.332", "Y 3.686 -5.097 14.749", "Y 7.371 -10.168 15.457", "Y 5.529 -7.515 16.828", "Y 9.214 -12.508 17.622", "Y 7.371 -9.859 19.104", "Y 11.057 -14.907 19.537", "Y 9.214 -12.255 21.105", "Y 12.900 -17.029 21.653"]}}, "run_times": ["r²SCAN relaxation of the crystal, in VASP (2 atoms): 775 s on 16 vCPUs (AMD EPYC).", "a search of cuts and their faces on the learned potential PET-MAD (16 atoms): 166 s on 16 vCPUs (AMD EPYC).", "r²SCAN relaxation of a slab, in VASP, 3 runs (16 atoms): 1,064 to 5,127 s each on 16 vCPUs (AMD EPYC, Intel Xeon).", "r²SCAN relaxation of a slab, from a shake, in VASP (16 atoms): 865 s on 16 vCPUs (AMD EPYC).", "r²SCAN single point of a slab, in VASP, 5 runs (16 atoms): 639 to 2,901 s each on 16 vCPUs (AMD EPYC, Intel Xeon).", "r²SCAN single point of the closed cell, in VASP (16 atoms): 775 s on 16 vCPUs (AMD EPYC).", "r²SCAN single point of a partly opened cut, in VASP, 11 runs (16 atoms): 834 to 2,126 s each on 16 vCPUs (AMD EPYC, Intel Xeon).", "PBEsol relaxation of the crystal, in VASP (2 atoms): 134 s on 16 vCPUs (Intel Xeon).", "PBEsol single point of the closed cell, in VASP (16 atoms): 694 s on 16 vCPUs (AMD EPYC).", "PBEsol single point of a slab, in VASP, 2 runs (16 atoms): 555 to 722 s each on 16 vCPUs (Intel Xeon).", "PBEsol single point of a partly opened cut, in VASP (16 atoms): 893 s on 16 vCPUs (AMD EPYC).", "RPBE relaxation of the crystal, in VASP (2 atoms): 79 s on 16 vCPUs (Intel Xeon).", "RPBE single point of the closed cell, in VASP (16 atoms): 384 s on 16 vCPUs (AMD EPYC).", "RPBE single point of a slab, in VASP, 2 runs (16 atoms): 500 to 838 s each on 16 vCPUs (AMD EPYC, Intel Xeon).", "RPBE single point of a partly opened cut, in VASP (16 atoms): 546 s on 16 vCPUs (Intel Xeon).", "r²SCAN+rVV10 single point of the closed cell, in VASP (16 atoms): 1,323 s on 16 vCPUs (AMD EPYC).", "r²SCAN+rVV10 single point of a slab, in VASP, 2 runs (16 atoms): 880 to 2,030 s each on 16 vCPUs (AMD EPYC).", "r²SCAN+rVV10 single point of a partly opened cut, in VASP (16 atoms): 1,212 s on 16 vCPUs (AMD EPYC).", "a search of faces in a wider cell on the learned potential PET-MAD, 4 runs (32 to 64 atoms): 224 to 589 s each on 16 vCPUs (AMD EPYC).", "r²SCAN relaxation of a slab, in VASP, 2 runs (32 atoms): 2,716 to 4,501 s each on 32 vCPUs (AMD EPYC, Intel Xeon).", "r²SCAN phonons and stiffness of the unstrained crystal, in VASP (36 atoms): 7,077 s on 32 vCPUs (AMD EPYC)."]}